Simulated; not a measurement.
{"formula": "AcRhRuO6", "space_group": "P312", "property": "band gap", "method": {"name": "HSE06, without phonons or spin–orbit coupling", "program": "dft", "known_error": "In our one test on a magnet of a 4d or 5d metal HSE06's gap was about 2 eV wider than the measured one, and in 44 magnetic insulators of 3d metals it missed by 0.7 eV on average."}, "notes": ["HSE06 with spin–orbit coupling isn't set up here for magnets.", "Spin–orbit coupling, which is left out, may change this gap.", "The remaining notes are on the crystal's structure and ground state.", "Without a U, r²SCAN can turn an insulating oxide or halide with moments into a metal.", "The magnetic orders were compared without spin–orbit coupling, which is strong on Rh and Ru, and can change which is lowest.", "r²SCAN can give a metal moments that are too large, or that the real one lacks, and can choose the wrong order."], "caution": "Some of these results are doubtful; see the notes after them.", "structure": {"cell": {"a": 5.236, "c": 5.288}, "sites": [["Rh", "1a", 0, 0, 0], ["Ac", "1d", "1/3", "2/3", 0.5], ["Ru", "1e", "2/3", "1/3", 0], ["O", "6l", 0.3394, 0.0469, 0.7959]], "relaxed_in": "r²SCAN", "starting_structure": "a calculated one from the Alexandria database"}, "values": {"band_gap_eV": 1.33, "gap_type": "direct", "valence_top_at": "M", "conduction_bottom_at": "M", "least_direct_gap_eV": 1.33, "band_gap_with_spin_orbit_eV": null}, "ground_state": {"method": "r²SCAN", "program": "dft", "energy_above_hull_meV_per_atom": 23, "band_gap_eV": 0.0, "band_gap_with_spin_orbit_eV": 0.0, "magnetic_order": "ferrimagnetic", "kind_of_order_is_decided_in_this_method": false}, "notes_on_the_results": {"notes": ["Both edges belong to the majority spin.", "HSE06 can hold up moments and open a false gap in a compound of a 4d or 5d metal that is really a metal, as many ruthenates and molybdates are.", "The structure was relaxed as a metal's, since r²SCAN leaves it no gap.", "The remaining notes are on the crystal's structure and ground state.", "The magnetic order is undecided, since the lowest states are too close to rank with confidence.", "A distortion to a lower symmetry strains the crystal by up to 1.2% and shifts atoms by up to 0.04 Å, which is averaged out in the structure that is given."]}, "run_times": {"this_property": ["HSE06 single point with band energies (9 atoms, 5×5×5 k-mesh, bands at 12 k-points, spin-polarised): 2.3 min on 16 vCPUs (Intel Xeon)."]}}